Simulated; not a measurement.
{"reaction": "W(OMe)6 → WH(OMe)5 + HCHO", "what": "β-Hydride elimination from OMe in hexamethoxotungsten, in the gas", "ligands": {"OMe": "methoxo"}, "about": "Each species is calculated as one uncharged molecule in vacuum, in its lowest form found, whatever its form in a real solid, liquid or vapour. Molecules are chosen to fill series, and some have never been made.", "series": ["β-Hydride elimination from X in WX6, in the gas"], "method": {"program": "The DFT code, in Gaussian basis sets, with all electrons and scalar relativity (X2C).", "structures": "Shapes, conformers and spins were searched with the learned potential OrbMol-v2. The lowest few of each spin were then relaxed in PBE0-D3(BJ), which also gave the harmonic vibrations. That used x2c-TZVPPall on C and H, and the energies' basis on other atoms.", "energies": "Single points on those structures, each with a search for lower electronic states, in x2c-TZVPPall (quadruple zeta from K on) with added diffuse functions, and with no counterpoise correction. Open shells are unrestricted, and so is a singlet where that lowers it. Each species has the spin that is lowest in ωB97M-V, which is the main method. ωB97M(2) is a double hybrid.", "CCSD(T)": "On restricted Hartree–Fock orbitals, in x2c-TZVPPall, plus MP2's change on going to x2c-QZVPPall with added diffuse functions. Hf to Hg instead have cc-pwCVTZ-PP and cc-pwCVQZ-PP, with core potentials. The valence is correlated, with any shells just under it, and the rest is frozen. It isn't extrapolated to a complete basis.", "thermal_terms": "An ideal gas at 1 bar, of rigid rotors with PBE0-D3(BJ)'s unscaled harmonic vibrations. The entropy of modes under about 100 cm⁻¹ is damped by Grimme's formula. Only one conformer counts, so entropies and free energies of floppy molecules are rough. All the methods share these terms, and the spin–orbit shift.", "charges_and_bond_orders": "Intrinsic charges and spin populations come from the DFT code's own form of intrinsic atomic orbitals, and bond orders are Wiberg–Mayer indices in similar orbitals.", "spin_orbit_coupling": "Its shift is that of self-consistent two-component PBE0, in a triple-zeta basis with spin–orbit core potentials on heavy atoms. A light degenerate radical has its first-order lowering instead, and a free F, Cl or Br atom has its hydride's shift plus that lowering (an atom's from the DFT code's built-in PBE atom)."}, "check_against_measurements": "This kind of step is unchecked, as the check had no such case. On 16 measured enthalpies of reductive elimination (of H2, CH4, SiH4 or a halogen, mostly from groups 13 and 14), ωB97M-V is off by a mean of 11 kJ/mol (3.7%), and passes the marks that were set beforehand.", "check_of_the_search": "Of 139 random reactions that were searched again, with 2.5 times the effort and other random starts, 0 of 263 species and 2 of 32 saddles came out over 4 kJ/mol lower. The largest fall in a barrier was 41 kJ/mol (13%). The reaction enthalpies moved by a mean of 0.1 kJ/mol (0.04%). That leaves out 1 whose repeat hadn't ended.", "products_less_reactants": {"enthalpy_at_298_K_kJ_per_mol": {"ωB97M-V": 184.8, "PBE0-D3(BJ)": 192.1, "r²SCAN-D4": 201.4, "ωB97M(2)": 186.5, "CCSD(T)": 187.3}, "agreement": "The 5 values agree on its sign. They span 17 kJ/mol, or 9% of ωB97M-V's.", "its_parts_kJ_per_mol": {"ωB97M-V electronic energy": 201.6, "spin–orbit shift": -0.2, "PBE0-D3(BJ) zero-point energy": -18.1, "heating to 298 K": 1.5}, "PBE0-D3(BJ)_entropy_at_298_K_J_per_mol_K": 167, "ωB97M-V_Gibbs_energy_at_1_bar_kJ_per_mol": {"298 K": 135, "500 K": 100, "700 K": 66}, "D3(BJ)_dispersion's_part_of_PBE0's_value_kJ_per_mol": 13.5}, "barrier": {"path": "One step, in the reactant's spin, in which a hydrogen moves from the ligand's β carbon to the centre, through a four-membered ring. No other mechanism was searched, and one may be faster.", "search": "It's the lowest found in 48 tries with the learned potential OrbMol-v2, refined in PBE0-D3(BJ). It was followed downhill to both sides in PBE0-D3(BJ) too.", "check_against_measurements": "This reaction counts as unchecked, as the check had too few cases like it. A check on 9 measured activation energies (of β-hydride elimination from alkyls of B, Al and Ga, and of the decay of SiH4, Si2H6 and GeH4) missed its marks, as only 5 gave a saddle in PBE0. With ωB97M-V added for such saddles, 9 of the same cases give one, and ωB97M-V is off by a mean of 10 kJ/mol (6.3%), and most on Si2H6, whose saddle lies under its products. Its changes between like molecules are 83% off, and too few are clear for a verdict.", "from_the_separate_reactants_to_the_saddle_without_tunnelling": {"enthalpy_at_298_K_kJ_per_mol": {"ωB97M-V": 235.0, "PBE0-D3(BJ)": 229.4, "r²SCAN-D4": 227.9, "ωB97M(2)": 235.4, "CCSD(T)": 238.8}, "agreement": "The 5 values agree on its sign. They span 11 kJ/mol, or 5% of ωB97M-V's.", "its_parts_kJ_per_mol": {"ωB97M-V electronic energy": 249.0, "spin–orbit shift": -0.9, "PBE0-D3(BJ) zero-point energy": -11.5, "heating to 298 K": -1.6}, "PBE0-D3(BJ)_entropy_at_298_K_J_per_mol_K": -2, "ωB97M-V_Gibbs_energy_at_1_bar_kJ_per_mol": {"298 K": 236, "500 K": 236, "700 K": 236}, "D3(BJ)_dispersion's_part_of_PBE0's_value_kJ_per_mol": -2.7}, "saddle_in_PBE0-D3(BJ)": {"imaginary_wavenumber_cm⁻¹": 168, "breaking": [{"bond": "C–H", "length_Å": 1.704, "order": 0.23}, {"bond": "W–O", "length_Å": 2.973, "order": 0.13}], "forming": [{"bond": "W–H", "length_Å": 1.757, "order": 0.56}], "moving_hydrogen's_intrinsic_charge_e": -0.15, "centre's_intrinsic_charge_e": 1.88, "atoms_Å": "W 0.000 0.000 0.000; C 1.606 -0.700 2.476; O 1.158 -0.875 1.163; H 1.728 -1.684 2.935; H 2.563 -0.175 2.484; H 0.876 -0.111 3.038; C -1.807 -2.348 -0.687; O -1.427 -1.221 0.051; H -2.852 -2.562 -0.456; H -1.692 -2.169 -1.757; H -1.194 -3.210 -0.409; C -2.139 0.979 1.875; O -0.799 0.799 1.542; H -2.209 1.424 2.871; H -2.663 0.016 1.872; H -2.643 1.640 1.161; C 2.411 1.753 0.087; O 1.778 2.133 1.063; H 1.546 0.496 -0.671; H 2.377 2.296 -0.875; H 3.241 1.029 0.179; C -0.764 2.865 -0.621; O -0.602 1.511 -0.935; H -0.706 3.025 0.457; H -1.732 3.201 -1.003; H 0.024 3.452 -1.101; C 0.965 -0.524 -2.804; O 0.243 -0.921 -1.679; H 2.042 -0.503 -2.598; H 0.657 0.478 -3.126; H 0.775 -1.226 -3.621"}}, "rates": {"method": "Transition-state theory for this one path, with no tunnelling or recrossing. It's capped where the step or its reverse would outrun the collisions of hard spheres 5 Å across. It's the forward rate alone, in the high-pressure limit, so a small molecule at a reactor's pressure can be far slower, and a surface far faster. The rates aren't checked against measurements, and an error of 10 kJ/mol changes one 8-fold at 300 °C. The methods share their entropies, whose error can be tenfold too, and isn't in the spread.", "200 °C": {"log10_of_the_rate_per_s": {"ωB97M-V": -13.0, "PBE0-D3(BJ)": -12.4, "r²SCAN-D4": -12.2, "ωB97M(2)": -13.1, "CCSD(T)": -13.4}, "spread_across_methods_in_powers_of_ten": 1.2, "in_ωB97M-V": {"set_by": "the saddle", "ΔH_kJ_per_mol": 234, "log10_of_the_prefactor_of_exp(−ΔH/RT)_per_s": 12.8}}, "300 °C": {"log10_of_the_rate_per_s": {"ωB97M-V": -8.4, "PBE0-D3(BJ)": -7.9, "r²SCAN-D4": -7.7, "ωB97M(2)": -8.4, "CCSD(T)": -8.7}, "spread_across_methods_in_powers_of_ten": 1.0, "in_ωB97M-V": {"set_by": "the saddle", "ΔH_kJ_per_mol": 234, "log10_of_the_prefactor_of_exp(−ΔH/RT)_per_s": 12.9}}, "400 °C": {"log10_of_the_rate_per_s": {"ωB97M-V": -5.1, "PBE0-D3(BJ)": -4.7, "r²SCAN-D4": -4.6, "ωB97M(2)": -5.2, "CCSD(T)": -5.4}, "spread_across_methods_in_powers_of_ten": 0.8, "in_ωB97M-V": {"set_by": "the saddle", "ΔH_kJ_per_mol": 233, "log10_of_the_prefactor_of_exp(−ΔH/RT)_per_s": 13.0}}}, "species": [{"species": "W(OMe)6", "name": "hexamethoxotungsten", "formula": "C6H18O6W", "spin": "singlet", "starts_relaxed": {"by the learned potential": 48, "by DFT, until clearly higher": 2}, "in_PBE0-D3(BJ)": {"bonds_to_the_centre": [{"ligand": "OMe", "count": 4, "distances_Å": {"W–O": 1.906}, "bond_order": 0.82, "relaxed_force_constant_N_per_m": 315, "ligand's_intrinsic_charge_e": -0.35}, {"ligand": "OMe", "count": 2, "distances_Å": {"W–O": 1.887}, "bond_order": 0.89, "relaxed_force_constant_N_per_m": 340, "ligand's_intrinsic_charge_e": -0.31}], "angles_degrees": {"O–W–O": [84, 86, 87, 88, 90, 100, 101, 168, 170]}, "centre's_charge_e": {"intrinsic": 2.02, "Bader": 3.21}, "dipole_moment_D": 0.23, "highest_filled_level_eV": -7.51, "orbital_gap_eV": 5.98, "zero_point_energy_kJ_per_mol": 663.2, "entropy_at_298_K_J_per_mol_K": 613, "strongest_harmonic_infrared_bands_[cm⁻¹,km/mol]": [[555, 754], [1129, 534], [1145, 424], [1185, 354], [3009, 284]], "atoms_Å": "W 0.000 0.000 0.000; C 2.023 -2.028 0.832; O 0.825 -1.708 0.193; H 2.855 -1.489 0.365; H 1.993 -1.752 1.892; H 2.202 -3.103 0.746; C -0.534 -1.896 -2.320; O -0.451 -0.643 -1.716; H 0.292 -2.533 -1.992; H -1.476 -2.388 -2.053; H -0.499 -1.771 -3.404; C 2.338 1.880 0.137; O 1.727 0.724 -0.344; H 2.585 1.753 1.197; H 3.256 2.070 -0.424; H 1.676 2.747 0.048; C -0.472 2.399 -1.749; O -0.673 1.689 -0.566; H -0.866 3.412 -1.640; H -0.991 1.899 -2.574; H 0.592 2.452 -2.006; C -0.290 0.006 3.030; O 0.323 0.350 1.827; H -1.377 0.060 2.932; H 0.047 0.692 3.810; H -0.020 -1.015 3.320; C -2.978 -0.162 -0.007; O -1.755 -0.426 0.611; H -3.107 0.918 -0.140; H -3.789 -0.543 0.618; H -3.032 -0.633 -0.994"}}, {"species": "WH(OMe)5", "name": "hydridopentamethoxotungsten", "formula": "C5H16O5W", "spin": "singlet", "starts_relaxed": {"by the learned potential": 40, "by DFT, until clearly higher": 1}, "in_PBE0-D3(BJ)": {"bonds_to_the_centre": [{"ligand": "H", "count": 1, "distances_Å": {"W–H": 1.726}, "bond_order": 0.74, "relaxed_force_constant_N_per_m": 197, "ligand's_intrinsic_charge_e": -0.26}, {"ligand": "OMe", "count": 2, "distances_Å": {"W–O": 1.908}, "bond_order": 0.86, "relaxed_force_constant_N_per_m": 283, "ligand's_intrinsic_charge_e": -0.34}, {"ligand": "OMe", "count": 2, "distances_Å": {"W–O": 1.89}, "bond_order": 0.88, "relaxed_force_constant_N_per_m": 345, "ligand's_intrinsic_charge_e": -0.32}, {"ligand": "OMe", "count": 1, "distances_Å": {"W–O": 1.867}, "bond_order": 0.94, "relaxed_force_constant_N_per_m": 386, "ligand's_intrinsic_charge_e": -0.28}], "angles_degrees": {"H–W–O": [78, 79, 89, 90, 156], "O–W–O": [84, 85, 86, 88, 89, 97, 107, 110, 165, 166]}, "centre's_charge_e": {"intrinsic": 1.84, "Bader": 2.99}, "dipole_moment_D": 1.33, "highest_filled_level_eV": -7.36, "orbital_gap_eV": 5.99, "zero_point_energy_kJ_per_mol": 575.0, "entropy_at_298_K_J_per_mol_K": 561, "strongest_harmonic_infrared_bands_[cm⁻¹,km/mol]": [[546, 242], [574, 169], [1144, 562], [1150, 393], [1185, 236]], "atoms_Å": "W 0.000 0.000 0.000; H -0.707 1.224 -0.990; C 1.018 2.852 0.044; O 1.094 1.509 0.409; H 1.324 2.981 -0.999; H 0.000 3.241 0.148; H 1.687 3.437 0.680; C -1.176 1.553 2.359; O -1.130 0.519 1.423; H -1.472 1.140 3.326; H -1.919 2.298 2.060; H -0.201 2.036 2.462; C -2.797 -1.223 -0.223; O -1.423 -1.123 -0.445; H -3.072 -0.690 0.690; H -3.343 -0.797 -1.069; H -3.064 -2.278 -0.127; C 0.329 -0.260 -2.989; O 0.788 -0.397 -1.683; H 1.103 -0.590 -3.686; H 0.071 0.782 -3.206; H -0.568 -0.873 -3.141; C 2.781 -1.003 0.596; O 1.396 -1.012 0.761; H 3.176 -0.009 0.831; H 3.230 -1.742 1.263; H 3.033 -1.246 -0.441"}}, {"species": "HCHO", "name": "formaldehyde", "formula": "CH2O", "smiles": "C=O", "spin": "singlet"}], "run_times": ["search over shapes, conformers and spins, with the learned potential OrbMol-v2, 3 runs (4 to 31 atoms): 12 to 524 s each on 4 vCPUs (AMD EPYC, Intel Xeon).", "PBE0-D3(BJ) relaxations and vibrations, in the DFT code, 2 runs (27 to 31 atoms): 450 to 629 s each on 16 vCPUs (AMD EPYC).", "single points in four functionals, with PBE0's charges and bond orders, in the DFT code, 3 runs (27 to 31 atoms): 172 to 276 s each on 16 vCPUs (AMD EPYC).", "PBE0-D3(BJ) relaxations and vibrations, in the DFT code (4 atoms): 8 s on 4 vCPUs (AMD EPYC).", "single points in four functionals, with PBE0's charges and bond orders, in the DFT code (4 atoms): 11 s on 4 vCPUs (AMD EPYC).", "PBE0 single points without and with spin–orbit coupling, in the DFT code, 2 runs (31 atoms): 26 to 32 s each on 16 vCPUs (AMD EPYC).", "CCSD(T) in a triple-zeta basis, and MP2 in a quadruple-zeta one, in the DFT code (31 atoms): 97 s on one H100.", "PBE0 single points without and with spin–orbit coupling, in the DFT code (27 atoms): 29 s on 8 vCPUs (AMD EPYC).", "CCSD(T) in a triple-zeta basis, and MP2 in a quadruple-zeta one, in the DFT code, 2 runs (27 to 31 atoms): 61 to 73 s each on one H200.", "PBE0 single points without and with spin–orbit coupling, in the DFT code (4 atoms): 3 s on 4 vCPUs (AMD EPYC).", "CCSD(T) in a triple-zeta basis, and MP2 in a quadruple-zeta one, in the DFT code (4 atoms): 4 s on 4 vCPUs (AMD EPYC).", "search for the saddle point, with the learned potential OrbMol-v2 (31 atoms): 1,719 s on 4 vCPUs (AMD EPYC).", "PBE0-D3(BJ) saddle search and vibrations, in the DFT code (31 atoms): 1,946 s on 16 vCPUs (AMD EPYC)."]}